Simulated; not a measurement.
{"formula": "NiMnPdS4", "space_group": "Imma", "property": "orbital make-up of the electronic states", "method": {"name": "r²SCAN, with Löwdin's projections of the states", "program": "our DFT code", "known_error": "In our tests on 61 crystals, our DFT code and VASP agreed within 0.05 eV on a centre and 1 point on a share nine times in ten, but another choice of orbitals often changes a share by 10 to 60% of itself, and typically moves a centre by 0.1 eV, or by 0.3 for an early metal's d and 0.7 for a metal's p."}, "notes": ["Our DFT code projects the states on free atoms' orbitals, made orthogonal by Löwdin's method, and our own script averages over energy, so counts and shares are approximate.", "A shell's centre is the mean energy of the middle 80% of its filled states, over all its element's atoms, and its marks are the means around their 10% and 90% points. Its count includes its share of the bonds, so a formally empty shell has one too.", "Energies are from the Fermi level, and states are counted down to −12 eV, or −17 for S 3p. A shell may have gaps between its marks, so its centre is a mean and needn't be a level. Weight in a distant band can pull a mark far out, and the centre too.", "Densities of states are of both spins, and are converged to about 5%, except beside narrow peaks and in dips. Those at the Fermi level are averaged over about 0.1 eV, so beside a steep edge they take in its tail.", "The rest of the states lies in shells that aren't named, such as most elements' outer s, or in no orbital, as between the atoms. Most metals' empty p shells aren't projected on, so their neighbours' counts and shares take in part of that weight.", "The remaining notes are on the crystal's structure and ground state.", "Without a U, r²SCAN can turn an insulating sulfide or selenide with moments into a metal, as r²SCAN did GaV₄S₈ in our tests, though most such metals had no gap in HSE06 either.", "r²SCAN can give a metal moments that are too large, or that the real one lacks, and can choose the wrong order."], "values": {"filled_shells": {"Ni 3d": {"electrons_per_atom": 8.5, "centre_eV": -2.79, "lower_mark_eV": -4.9, "upper_mark_eV": -1.4}, "Mn 3d": {"electrons_per_atom": 5.3, "centre_eV": -3.61, "lower_mark_eV": -5.6, "upper_mark_eV": -1.5}, "Pd 4d": {"electrons_per_atom": 9.0, "centre_eV": -3.02, "lower_mark_eV": -5.5, "upper_mark_eV": -1.0}, "S 3p": {"electrons_per_atom": 4.6, "centre_eV": -4.27, "lower_mark_eV": -6.5, "upper_mark_eV": -1.3}}, "states_at_the_fermi_level_per_eV_per_atom": 0.39, "mean_states_per_eV_per_atom_in_ranges_from_the_fermi_level": {"−1.5 to 0 eV": 0.56, "−0.3 to 0 eV": 0.38, "0 to 0.3 eV": 0.4, "0 to 1.5 eV": 0.65}, "shares_at_the_fermi_level_percent": {"S 3p": 47, "Pd 4d": 18, "Ni 3d": 16, "Mn 3d": 14, "the rest": 6}, "states_at_the_fermi_level_per_eV_per_atom_of_its_element": {"Ni 3d": 0.43, "Mn 3d": 0.37, "Pd 4d": 0.49, "S 3p": 0.32}}, "structure": {"cell": {"a": 6.891, "b": 6.976, "c": 9.71}, "sites": [["Ni", "4a", 0, 0, 0], ["Mn", "4c", 0.25, 0.25, 0.25], ["Pd", "4e", 0, 0.25, 0.6257], ["S", "8h", 0, 0.0217, 0.2347], ["S", "8i", 0.2233, 0.25, 0.0103]], "relaxed_in": "r²SCAN", "starting_structure": "a calculated one from the Alexandria database"}, "ground_state": {"method": "r²SCAN", "program": "our DFT code", "energy_above_hull_meV_per_atom": 73, "magnetic_order": "ferrimagnetic"}, "notes_on_the_results": {"notes": ["Within 1.5 eV of the Fermi level the density of states, per eV and atom and averaged over about 0.1 eV, is highest (1.09) at the upper end of that range. Within 1.5 eV of the Fermi level it is lowest (0.38) at −0.20 eV."]}, "run_times": {"this_property": ["Our DFT code, r²SCAN single point with density of states (14 atoms, 7×7×7 k-mesh, 12×12×12 k-mesh for the density of states, spin-polarised): 2.0 min on 16 vCPUs (AMD EPYC)."]}}